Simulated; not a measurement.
{"formula": "Ni2Ir", "space_group": "I4/mmm", "property": "optical response and colour of a metal", "method": {"name": "r²SCAN", "program": "dft", "known_error": "In our tests on 21 metals, its reflectance near 633 nm missed the measured one by 4 percentage points in the median, but by 19 to 28 in copper, TiN and AuAl₂, and in an earlier test by 38 in VN."}, "notes": ["The spectrum is that of independent particles, without local fields or spin–orbit coupling. The free electrons' damping isn't calculated, but taken as 0.1 eV. The transitions between bands are smeared by 0.1 eV, and their lifetimes, which would smooth peaks and dips, are left out.", "A reflectance is a flat surface's at normal incidence, and the colour is that of its mirror reflection in daylight. They and ε are means over polarisations. The film is free-standing and has that mean ε, and the sunlight is AM1.5G. The sphere is far smaller than the wavelength, and a value for a range is a mean over photon energy. The dip is the lowest clear local minimum from 390 to 750 nm, and its place is only rough.", "These are the figures of the magnetic order that is given, and can change much with that order. The plasma energy and colour can be far off if the moments are false.", "The lowest plasmon is taken as the first energy at which ε₁ rises through zero with an ε₂ under 2, or under 5 if that zero is sharp. The strongest peak of energy loss can lie far higher. Over 8 eV ε₁ often grazes zero, so the plasmon can be many eV wide, and another zero could have counted. Its energy hasn't been tested against measurement.", "The remaining notes are on the crystal's structure and ground state.", "r²SCAN can give a metal moments that are too large, or that the real one lacks, and can choose the wrong order."], "values": {"unscreened_plasma_energy_of_free_electrons_eV": 6.78, "least_unscreened_plasma_energy_over_polarisations_eV": 5.11, "polarisation_of_plasmon_and_onset": "across c", "lowest_plasmon_eV": 23.02, "interband_onset_eV": null, "reflectance_percent": {"450 nm": 69, "550 nm": 69, "633 nm": 72, "650 nm": 73}, "permittivity_at_633_nm": {"ε1": -17, "ε2": 27}, "dip_in_reflectance": {"wavelength_nm": 500, "reflectance_percent": 65}, "interband_ε2": {"0.5 eV": 97, "0.75 eV": 84, "1 eV": 60, "1.25 eV": 47, "1.5 eV": 37, "2 eV": 26, "3 eV": 15, "5 eV": 5.9}, "plasmonic_quality_−ε1/ε2_at_633_nm": 0.64, "colour_CIELAB": {"L*": 86, "a*": 3, "b*": 1, "C*": 3}, "sunlight_absorbed_by_an_opaque_piece_percent": 26, "daylight_through_a_10_nm_film_percent": 16, "width_of_hyperbolic_range_eV": 0.0, "absorption_of_a_small_sphere_in_water_um2_per_um3": {"400 to 700 nm": 11, "700 to 1350 nm": 2.6}, "mean_interband_ε2_from_800_to_2500_nm": 64}, "structure": {"cell": {"a": 2.609, "c": 10.603}, "sites": [["Ni", "4e", 0, 0, 0.3297], ["Ir", "2a", 0, 0, 0]], "relaxed_in": "r²SCAN", "starting_structure": "a calculated one from the Alexandria database"}, "ground_state": {"method": "r²SCAN", "program": "dft", "energy_above_hull_meV_per_atom": 73, "magnetic_order": "ferromagnetic"}, "notes_on_the_results": {"notes": ["The free electrons' plasma energy is 6.78 eV (7.5 across c and 5.1 along c). The plasmon is given for light polarised across c, where the crystal conducts best. That polarisation's ε₁ first rises through zero at 10.21 eV, but with an ε₂ of 2.8 that is too damped to count as a plasmon. With such a loss a zero counts only if its width is under a fifth of its energy, and this one's width is 6.41 eV. The lowest zero that is sharp, or has little loss, is the plasmon at 23.02 eV.", "For light polarised across c, the ε₂ of the transitions between bands is already over 1 at 0.3 eV, the lowest energy that is looked at, so no onset is given. A clear window, in which it stays under 1 just above the plasmon, is looked for only where the plasmon lies under 5 eV.", "The absorption of a small sphere of it in water has no strong, clear peak between 0.5 and 5 eV, but rises to 89 μm² per μm³ by 5 eV. The sphere's plasmon needs ε₁ near −3.5 and a small ε₂.", "The remaining notes are on the crystal's structure and ground state.", "Another structure of this formula, one from Alexandria in space group Cmcm, lies 26 meV per atom below the crystal."]}, "run_times": {"this_property": ["r²SCAN single point with independent-particle optics (3 atoms, 6,400 k-points, 3,200-point k-mesh for the optics, 57 bands, k·p interpolation between the k-points, spin-polarised): 3.4 min on 4 vCPUs (Intel Xeon)."]}}